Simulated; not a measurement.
{"formula": "Ge2TeSe", "space_group": "Pm", "property": "point defect", "of": {"defect": "Co on Ge's site", "site": ["Ge", "1b", 0.4645, 0.5, 0.4688]}, "method": {"name": "HSE06 supercell at one k-point, with the atoms held where r²SCAN+rVV10 left them after a search in PBEsol, and corrected for its size", "program": "VASP 6.6.1, with our DFT code for the band gap and the permittivities, our DFT code for the step to the valence-band top, and pydefect 0.10.1 for the correction", "known_error": "Twelve levels of V to Ni in five semiconductors, none an oxide or halide, lay 0.2 eV too near the valence band on average and up to 0.75; those tests had no host whose gap r²SCAN closes. Any check of this hybrid's levels against measurement, here or in the notes, used r²SCAN's step from the supercell's highest filled level to the valence-band top. None was repeated with the hybrid's own step, which is used here. That step is calculated in our DFT code, and is taken to be the same in VASP. At its one k-point the perfect supercell has relaxed to a structure that differs by 0.06 Å (root mean square) from the crystal's own cell. The band edges are that cell's, and the supercell's may differ, so the levels' places in the gap are less sure."}, "notes": ["Where Co has a partly filled d or f shell, its levels are less sure, since its structures and spins are r²SCAN's, and a hybrid too can misplace such a shell.", "Only the nearest neighbours are listed, so longer bonds may be left out."], "caution": "Some of these results are doubtful; see the notes after them.", "values": {"host_band_gap_eV": 0.2, "stable_charges": [0, -1], "transition_levels": [{"charges": "0/-1", "above_valence_band_eV": null, "below_conduction_band_eV": null}]}, "structure": {"cell": {"a": 4.276, "b": 4.045, "c": 5.91, "beta": 94.32}, "sites": [["Ge", "1a", 0, 0, 0], ["Ge", "1b", 0.4645, 0.5, 0.4688], ["Te", "1a", 0.9223, 0, 0.5162], ["Se", "1b", 0.3965, 0.5, 0.03]], "relaxed_in": "r²SCAN+rVV10", "starting_structure": "an ordered model of a disordered alloy, made by putting other elements into a structure from the Materials Project or the Crystallography Open Database and relaxing it with the learned potential PET-OMat"}, "ground_state": {"method": "r²SCAN+rVV10", "program": "our DFT code", "energy_above_hull_meV_per_atom": 58, "magnetic_order": "none"}, "notes_on_the_results": {"notes": ["Charges from +3 to −1 were calculated, in a supercell of 48 atoms whose images lie 11.1 Å apart. There, at one mean-value k-point, away from Γ, VASP relaxed 25 defect structures with PBEsol, and then, with r²SCAN+rVV10, the best at each charge that the defect held. A relaxation stops, often at its first step in the second functional, once it is predicted to gain under 4 meV more in the first or 8 meV in the second, and that gain is counted. One that runs out of steps may have up to 50 meV left. The size correction (after Kumagai and Oba) uses a static permittivity of 37 to 99 by axis, from our DFT code's perturbation theory with r²SCAN. That functional gives this crystal next to no gap, so the permittivity is a rough one, from a coarse k-mesh that avoids the points of high symmetry. Of two sites it is on the one that is lowest at a charge of +1, by 0.44 eV in PBEsol. Its other charges were started only there, and on another site its levels may differ.", "VASP then ran HSE06 on three of the defect's structures and on the perfect cell, with the atoms held. Those are the states that were stable in r²SCAN or might become so, and the hybrid hasn't tested any other charge. The valence-band top is the perfect cell's highest level, moved by HSE06's own step from its k-point to the true top, and the gap of 0.2 eV is HSE06's by our DFT code. Spin–orbit coupling is left out, and may narrow that gap by up to a few tenths of an eV. The step from the perfect cell's highest filled level to the valence-band top is 0.55 eV, by two HSE06 runs in our DFT code on r²SCAN+rVV10's structures: the perfect supercell at its one k-point, and the crystal's own cell on a k-mesh. Having only one k-point shifts that level, usually downwards through the exact exchange, and counting the step from it cancels that error.", "A carrier that is widely spread in r²SCAN isn't shown to be localised in the hybrid. In so small a cell its exchange with itself and the size correction then make its level too deep, so that isn't settled. In our tests such acceptors came out 0.15 to 0.35 eV deeper than measured.", "As the Fermi level rises through the gap, the defect's charge goes from 0 to −1. (0/−1) isn't settled, and came out 0.11 eV above the valence-band top and 0.09 eV below the conduction-band bottom. No positive state was found to be stable in the gap.", "Counting from the valence-band top, the study from r²SCAN+rVV10's energies, in the same gap, has (0/−1) not settled.", "At a charge of 0, with three unpaired electrons and 91% of the atoms' spin on one Co, it has 1 Se at 2.48 Å and 4 Te at 2.67 to 2.97 Å, where Ge had 1 Se at 2.59 Å and 4 Te at 2.81 to 3.10 Å. At a charge of −1, with two unpaired electrons and 96% of the atoms' spin on one Co, it has 1 Se at 2.45 Å and 4 Te at 2.67 to 2.95 Å, where Ge had 1 Se at 2.59 Å and 4 Te at 2.81 to 3.10 Å.", "The remaining notes are on the crystal's structure and ground state.", "The ground state's bands, in r²SCAN+rVV10, touch or overlap only slightly, and that functional can close a real gap."]}, "run_times": {"this_property": ["Our DFT code, r²SCAN single point, 2 runs (4 atoms): 5 s (90 k-points) and 8 s (350 k-points) on 4 vCPUs (AMD EPYC).", "Our DFT code, r²SCAN single point with band energies, 6 runs (4 atoms): from 6 s (216 k-points, bands at 20 k-points) to 15 s (216 k-points, bands at 339 k-points) on 4 vCPUs (AMD EPYC), summing to 53 s.", "Our DFT code, r²SCAN single point with band energies (4 atoms, 216 k-points, bands at 2,024 k-points): 24 s on 16 vCPUs (AMD EPYC).", "Our DFT code, HSE06 single point with band energies, 4 runs (4 atoms, 168 k-points): from 54 s (bands at 3 k-points) to 3.1 min (bands at 9 k-points) on 16 vCPUs, summing to 6.4 min.", "Our DFT code, r²SCAN DFPT permittivity and Born charges with their ground state (4 atoms, 72 k-points): 79 s on 4 vCPUs (AMD EPYC).", "Our DFT code, r²SCAN DFPT Γ-point phonons with their ground state (4 atoms, 72 k-points): 3.1 min on 4 vCPUs (AMD EPYC).", "pydefect, finite-size charge corrections, 29 runs: 2 to 4 s each on 4 vCPUs, summing to 79 s.", "Our DFT code, HSE06 single point of the perfect supercell for the step to the valence-band top (48 atoms, 1 k-point): 51 s on 16 vCPUs (Intel Xeon).", "Our DFT code, HSE06 single point with band edges for the step to the valence-band top (4 atoms, 180 k-points): 15 s on 16 vCPUs (Intel Xeon).", "Its runs, timed or not, include those on the perfect crystal, and the semilocal search for the defect's structures."]}}